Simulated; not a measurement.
{"formula": "Rb3Sb2Br9", "space_group": "P2_1/c", "property": "point defect", "of": {"defect": "Br vacancy", "site": ["Br", "4e", 0.1841, 0.7009, 0.6086]}, "method": {"name": "DD-RSH-CAM supercell at one k-point, with the atoms held where r²SCAN+rVV10 left them after a search in PBEsol, and corrected for its size", "program": "VASP 6.6.1, with our DFT code for the band gap and the permittivities, and pydefect 0.10.1 for the correction", "known_error": "Seven anion vacancies' levels were 0.2 eV from measured ones on average."}, "notes": ["The remaining notes are on the crystal's structure and ground state.", "The gap of a halide in r²SCAN+rVV10 is typically 25 to 35% too narrow, by our tests.", "With spin–orbit coupling a gap in r²SCAN+rVV10 is usually too narrow, so it needn't be nearer the real one than the gap without."], "caution": "Some of these results are doubtful; see the notes after them.", "structure": {"cell": {"a": 13.601, "b": 7.556, "c": 23.527, "beta": 124.83}, "sites": [["Rb", "4e", 0.0469, 0.0262, 0.3969], ["Rb", "4e", 0.3062, 0.5216, 0.7758], ["Rb", "4e", 0.38, 0.0182, 0.0639], ["Sb", "4e", 0.1761, 0.5071, 0.3429], ["Sb", "4e", 0.3179, 0.5065, 0.1547], ["Br", "4e", 0.0529, 0.6781, 0.7563], ["Br", "4e", 0.0935, 0.5642, 0.4204], ["Br", "4e", 0.1427, 0.1987, 0.5588], ["Br", "4e", 0.1841, 0.7009, 0.6086], ["Br", "4e", 0.2428, 0.0735, 0.7465], ["Br", "4e", 0.2942, 0.2148, 0.4132], ["Br", "4e", 0.3711, 0.7068, 0.4227], ["Br", "4e", 0.4028, 0.5566, 0.0774], ["Br", "4e", 0.477, 0.1942, 0.2207]], "relaxed_in": "r²SCAN+rVV10", "starting_structure": "a calculated one from the Materials Project"}, "values": {"host_band_gap_eV": 3.59, "stable_charges": [1, 0, -1], "transition_levels": [{"charges": "+1/0", "above_valence_band_eV": 2.08, "below_conduction_band_eV": 1.51}, {"charges": "0/-1", "above_valence_band_eV": 2.46, "below_conduction_band_eV": 1.14}]}, "ground_state": {"method": "r²SCAN+rVV10", "program": "our DFT code", "energy_above_hull_meV_per_atom": 0, "magnetic_order": "none"}, "notes_on_the_results": {"notes": ["Charges from +1 to −1 were calculated, in a supercell of 112 atoms whose images lie 15.1 Å apart. There, at one mean-value k-point, away from Γ, VASP relaxed seven defect structures with PBEsol, and then, with r²SCAN+rVV10, the best at each charge that the defect held. A relaxation stops, often at its first step in the second functional, once it is predicted to gain under 4 meV more in the first or 8 meV in the second, and that gain is counted. One that runs out of steps may have up to 50 meV left. The size correction (after Kumagai and Oba) uses a static permittivity taken as 9.6 to 10.5 by axis. In our DFT code's perturbation theory with r²SCAN a polar vibration is too near zero in frequency to fix the permittivity, and that vibration is taken as real and very soft. Of three sites it is on the one that is lowest at a charge of +1, by 0.01 and 0.17 eV in PBEsol. Its other charges were started only there, and on another site its levels may differ. Of the nine sites that Br has, only three were calculated.", "VASP then ran DD-RSH-CAM on three of the defect's structures and on the perfect cell, with the atoms held. Those are the states that were stable in r²SCAN or might become so, and the hybrid hasn't tested any other charge. The valence-band top is the perfect cell's highest level, moved by r²SCAN's step from its k-point to the true top, and the gap of 3.6 eV is DD-RSH-CAM's by our DFT code. These values leave out spin–orbit coupling, which narrows the ground state's gap by 0.19 eV. DD-RSH-CAM's share of exact exchange falls from 100% at short range to 25% at long range, which is the inverse of the crystal's electronic permittivity, and is half way between at 0.4 Å.", "As the Fermi level rises through the gap, the defect's charge goes from +1 to 0, then −1. (+1/0) lies 2.08 eV above the valence-band top and 1.51 eV below the conduction-band bottom. (0/−1) lies 2.46 eV above the valence-band top and 1.14 eV below the conduction-band bottom.", "Counting from the valence-band top, the study from r²SCAN+rVV10's energies, in HSE06's gap of 2.8 eV, has (+1/0) at 1.37 eV; (0/−1) at 2.04 eV. That puts (+1/0) 1.39 eV and (0/−1) 0.72 eV below HSE06's conduction-band bottom.", "At a charge of +1, its nearest Sb (at first 2.67 Å away) moves about 0.05 Å outwards. At a charge of 0, with one unpaired electron and 77% of the atoms' spin on one Sb, its nearest Sb (at first 2.67 Å away) moves about 0.3 Å inwards. At a charge of −1, its nearest Sb (at first 2.67 Å away) moves about 0.4 Å inwards.", "At a charge of +1, DD-RSH-CAM leaves a force of 1.1 eV/Å, net of any in the perfect cell, on an atom, so that state might gain up to some tenths of an eV by relaxing.", "The remaining notes are on the crystal's structure and ground state.", "The ground state's band edges weren't searched for again with spin–orbit coupling, so its gap with that may be too wide."]}, "run_times": {"this_property": ["Our DFT code, r²SCAN DFPT permittivity and Born charges with their ground state (56 atoms, 8 k-points, further k-points of its own for the field's response): 3.7 min on 16 vCPUs (Intel Xeon).", "Our DFT code, RPA@r²SCAN dielectric matrix at one q-point with its ground state (56 atoms, 1 k-point, 8,279 empty bands, 100 eV screening cutoff): 73 min on 16 vCPUs (Intel Xeon).", "Our DFT code, DD-RSH-CAM single point (56 atoms, 4 k-points): 28 min on 32 vCPUs (Intel Xeon).", "Our DFT code, DD-RSH-CAM's screened stand-in single point with band energies (56 atoms, 4 k-points, bands at 1 k-point): 41 min on 32 vCPUs (Intel Xeon).", "Our DFT code, r²SCAN single point, 2 runs (56 atoms): 8 s (6 k-points) and 31 s (24 k-points) on 16 vCPUs.", "Our DFT code, r²SCAN single point with band energies, 4 runs (56 atoms): from 39 s (12 k-points, bands at 4 k-points) to 89 s (6 k-points, bands at 38 k-points) on 16 vCPUs, summing to 4.0 min.", "Our DFT code, HSE06 single point with band energies (56 atoms, 4 k-points, bands at 1 k-point): 34 min on 32 vCPUs (Intel Xeon).", "Our DFT code, r²SCAN DFPT Γ-point phonons, permittivity and Born charges with their ground state (56 atoms, 8 k-points, further k-points of its own for the field's response): 15 min on 16 vCPUs (Intel Xeon).", "pydefect, finite-size charge corrections, 8 runs: 2 s each on 4 vCPUs, summing to 16 s.", "Its runs, timed or not, include those on the perfect crystal, and the semilocal search for the defect's structures."]}}